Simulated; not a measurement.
{"formula": "Zr3O3N2", "space_group": "Cm", "property": "point defect", "of": {"defect": "S on N's site", "site": ["N", "2a", 0.0934, 0, 0.1785]}, "method": {"name": "DD-RSH-CAM supercell at one k-point, with the atoms held where r²SCAN left them after a search in PBEsol, and corrected for its size", "program": "VASP 6.6.1, with our DFT code for the band gap and the permittivities, and pydefect 0.10.1 for the correction", "known_error": "Seventeen donors' levels were 0.19 eV from measured ones on average, but the six deeper than 0.1 eV were 0.4 off and the worst 1.7."}, "notes": ["Only the nearest neighbours are listed, so longer bonds may be left out.", "The remaining notes are on the crystal's structure and ground state.", "The gap in r²SCAN is typically 20 to 30% too narrow, by our tests."], "caution": "Some of these results are doubtful; see the notes after them.", "structure": {"cell": {"a": 10.599, "b": 4.053, "c": 10.655, "beta": 90.39}, "sites": [["Zr", "2a", 0, 0, 0], ["Zr", "2a", 0.0025, 0, 0.3707], ["Zr", "2a", 0.0473, 0, 0.6823], ["Zr", "2a", 0.665, 0, 0.1903], ["Zr", "2a", 0.7147, 0, 0.4939], ["Zr", "2a", 0.7173, 0, 0.8711], ["O", "2a", 0.5504, 0, 0.0058], ["O", "2a", 0.6104, 0, 0.6866], ["O", "2a", 0.8093, 0, 0.046], ["O", "2a", 0.8124, 0, 0.3187], ["O", "2a", 0.8975, 0, 0.8155], ["O", "2a", 0.9018, 0, 0.5503], ["N", "2a", 0.0934, 0, 0.1785], ["N", "2a", 0.1531, 0, 0.8607], ["N", "2a", 0.1578, 0, 0.516], ["N", "2a", 0.5596, 0, 0.3595]], "relaxed_in": "r²SCAN", "starting_structure": "a calculated one from the Materials Project"}, "values": {"host_band_gap_eV": 4.59, "stable_charges": [1, 0], "further_charges_may_be_stable": true, "transition_levels": [{"charges": "+1/0", "above_valence_band_eV": 4.34, "below_conduction_band_eV": 0.25}]}, "ground_state": {"method": "r²SCAN", "program": "our DFT code", "energy_above_hull_meV_per_atom": 3, "magnetic_order": "none"}, "notes_on_the_results": {"notes": ["Charges from +1 to −1 were calculated, in a supercell of 80 atoms whose images lie 10.6 Å apart. There, at one mean-value k-point, away from Γ, VASP relaxed twelve defect structures with PBEsol, and then, with r²SCAN, the best at each charge that the defect held. A relaxation stops, often at its first step in the second functional, once it is predicted to gain under 4 meV more in the first or 8 meV in the second, and that gain is counted. One that runs out of steps may have up to 50 meV left. The size correction (after Kumagai and Oba) uses a static permittivity of 13 to 25 by axis. Of three sites it is on the one that is lowest at a charge of +1, by 0.08 and 0.45 eV in PBEsol. Its other charges were started only there, and on another site its levels may differ. Of the four sites that N has, only three were calculated.", "VASP then ran DD-RSH-CAM on two of the defect's structures and on the perfect cell, with the atoms held. Those are the states that were stable in r²SCAN or might become so, and the hybrid hasn't tested any other charge. The valence-band top is the perfect cell's highest level, moved by r²SCAN's step from its k-point to the true top, and the gap of 4.6 eV is DD-RSH-CAM's by our DFT code. DD-RSH-CAM's share of exact exchange falls from 100% at short range to 18% at long range, which is the inverse of the crystal's electronic permittivity, and is half way between at 0.4 Å. Where a band edge is made of d levels whose shell isn't full, DD-RSH-CAM's gap can be far too wide: by 1 to 3 eV in the monoxides from MnO to NiO (Liu et al., 2020, J. Phys.: Condens. Matter 32, 015502). In our tests it is 0.7 eV too wide in TiO₂, whose shell is empty, and in LiCoO₂, whose cobalt has no moment, it is 6.5 eV where HSE06 gives 4.2.", "As the Fermi level rises through the gap, the defect's charge goes from +1 to 0. (+1/0) lies 4.34 eV above the valence-band top and 0.25 eV below the conduction-band bottom. No negative state was found to be stable in the gap (but no starting structure put a second electron into the first one's distortion).", "Counting from the valence-band top, the study from r²SCAN's energies, in HSE06's gap of 3.9 eV, has (+1/0) at 3.64 eV. That puts (+1/0) 0.23 eV below HSE06's conduction-band bottom. That study's energy at a charge of 0 isn't plain r²SCAN's, whose self-interaction tends to spread a carrier. The trapped electron's energy is taken from its orbital, as calculated in the same structure without that carrier. Not all of that study's levels are settled.", "At a charge of +1, it has 4 Zr at 2.43 to 2.61 Å, 2 O at 2.89 Å and 2 N at 2.96 Å, where N had 4 Zr at 2.14 to 2.27 Å, 2 O at 2.77 Å and 2 N at 2.82 Å, and lies 0.5 Å off the site. At a charge of 0, with one unpaired electron and 53% of the atoms' spin on two Zr, it has 4 Zr at 2.44 to 2.64 Å and 2 O at 2.91 Å, where N had 4 Zr at 2.14 to 2.27 Å and 2 O at 2.77 Å, and lies 0.6 Å off the site.", "At a charge of −1 the extra electrons spread widely from each of the search's usual starting structures that settled in PBEsol, whose conduction band lies too low. So four distorted starting structures were relaxed again at a k-point where that band lies 0.09 eV higher. None gave a settled structure with those electrons localised in the gap. A DX centre isn't ruled out."]}, "run_times": {"this_property": ["Our DFT code, r²SCAN DFPT permittivity and Born charges with their ground state (16 atoms, 48 k-points, further k-points of its own for the field's response): 18 s on 16 vCPUs (AMD EPYC).", "Our DFT code, RPA@r²SCAN dielectric matrix at one q-point with its ground state (16 atoms, 3 k-points, 955 empty bands, 150 eV screening cutoff): 29 s on 16 vCPUs (AMD EPYC).", "Our DFT code, DD-RSH-CAM single point (16 atoms, 24 k-points): 56 s on 16 vCPUs (AMD EPYC).", "Our DFT code, DD-RSH-CAM's screened stand-in single point with band energies (16 atoms, 24 k-points, bands at 4 k-points): 1.8 min on 16 vCPUs (AMD EPYC).", "Our DFT code, r²SCAN single point (16 atoms, 48 k-points): 8 s on 4 vCPUs (AMD EPYC).", "Our DFT code, HSE06 single point with band energies (16 atoms, 24 k-points, bands at 4 k-points): 72 s on 16 vCPUs (AMD EPYC).", "Our DFT code, r²SCAN single point with band energies (16 atoms, 98 k-points, bands at 4 k-points): 15 s on 4 vCPUs (AMD EPYC).", "Our DFT code, r²SCAN DFPT Γ-point phonons, permittivity and Born charges with their ground state (16 atoms, 48 k-points, further k-points of its own for the field's response): 48 s on 16 vCPUs (AMD EPYC).", "pydefect, finite-size charge corrections, 18 runs: 2 to 4 s each on 4 vCPUs, summing to 51 s.", "Its runs, timed or not, include those on the perfect crystal, and the semilocal search for the defect's structures."]}}